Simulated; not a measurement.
{"series": "On surfaces of AlF₃, GeCl₄ hands one Cl to a metal atom, and leaves with one of the surface's halogen atoms", "what_changes": "the face or the site", "about": "These values are gathered from the members' own records, and the series may have further members that aren't given here. A pair of members is compared in the methods that have both. The methods disagree on it if two put it in opposite orders, each by more than any stated margin, and it's otherwise too close to tell if one is within that margin. Signs are counted likewise. A percentage is null where the mean size is within the margin. Agreement between methods doesn't show that they're right.", "quantities": [{"quantity": "the barrier from the lowest earlier minimum on the surface to the saddle, in eV", "methods_and_checks": ["A model of a step in thermal atomic layer etching. Materials and reagents are varied systematically, so this pair needn't be a known or workable etch. A star marks what is bound to the surface. Each gas is the one written molecule, though some would condense or form dimers, as those of Al and Ga do strongly. Plane-wave PAW DFT on slabs in the DFT code, with no zero-point terms. A learned potential proposed the structures, r²SCAN+rVV10 converged them, and any other method is a single point on those. This sort missed our check against the temperatures at which chlorosilanes begin to exchange Cl for F on fluoride powders, which tests only an order. Over 14 cases, the path's highest point over the free reagent in r²SCAN+rVV10 put 16 of 22 like pairs (73%) in the measured order, where the mark was 75% and chance gives 50%. No other reagent or sort of surface was tested. Si(CH₃)₄, which doesn't react, lay above SiCl₄ on 5 of the 5 fluorides that have both values, where the mark was 5 of 6. No single step's measured barrier was found. RPBE has no dispersion term, so can put a state that dispersion binds, as it does a large adsorbed molecule, far too high. The methods' agreement is therefore also counted without it. A search with twice the effort and another seed led DFT to a highest saddle or a product over 0.1 eV lower in 8 of 28 repeated cases (by up to 1.19 eV), and to another sort of outcome in 3. On bare oxides alone, it found a lower one in 4 of 7. "], "members": [{"member": "α-AlF₃(01-12) at its fivefold site", "note": "F* + GeCl₄ → Cl* + GeFCl₃. Ge goes to a terminal F that isn't bonded to that Al atom. In r²SCAN+rVV10 this path's own products lie 0.7 eV above the saddle. In r²SCAN+rVV10 another proposed path, which wasn't followed, has a saddle 0.4 eV lower. Once the gas had left, the ligand moved to another atom. Its own record lists a doubt.", "r²SCAN+rVV10": 0.47, "HSE06-D3(BJ)": 0.5, "rev-vdW-DF2": 0.48, "RPBE": 0.59, "ωB97M-V": 0.51}, {"member": "α-AlF₃(01-12) at its sixfold site", "note": "F* + GeCl₄ → Cl* + GeFCl₃. Ge goes to a terminal F of the same Al atom. In r²SCAN+rVV10 this path's own products lie 0.2 eV above the saddle. In r²SCAN+rVV10 another proposed path, which wasn't followed, has a saddle 0.5 eV lower. Its path's highest saddle is another motion's."}, {"member": "α-AlF₃(01-12) with one added AlF₃ unit", "note": "F* + GeCl₄ → Cl* + GeFCl₃. Ge goes to a bridging F of the same Al atom. In r²SCAN+rVV10 this path's own products lie 0.1 eV above the saddle. No path was converged up to one of its minima, so a higher saddle may lie there. Its own record lists a doubt. It counts from the gas bound at another site.", "r²SCAN+rVV10": 1.39, "HSE06-D3(BJ)": 1.33, "rev-vdW-DF2": 1.19, "RPBE": 0.81, "ωB97M-V": 1.34}], "agreement": {"margin": 0.03, "all methods but RPBE": {"on_each_member's_sign": {"agree": 2, "disagree": 0}, "on_each_pair's_order": {"agree": 1, "disagree": 0}}, "all methods": {"on_each_member's_sign": {"agree": 2, "disagree": 0}, "on_each_pair's_order": {"agree": 1, "disagree": 0}}, "HSE06-D3(BJ) against r²SCAN+rVV10": {"on_each_member's_sign": {"agree": 2, "disagree": 0}, "on_each_pair's_order": {"agree": 1, "disagree": 0}, "mean_difference": -0.015, "mean_absolute_difference_as_percent_of_the_mean_size": 4.8, "mean_absolute_difference_in_changes_between_members_as_percent_of_their_mean_size": 9.8}, "rev-vdW-DF2 against r²SCAN+rVV10": {"on_each_member's_sign": {"agree": 2, "disagree": 0}, "on_each_pair's_order": {"agree": 1, "disagree": 0}, "mean_difference": -0.095, "mean_absolute_difference_as_percent_of_the_mean_size": 11.3, "mean_absolute_difference_in_changes_between_members_as_percent_of_their_mean_size": 22.8}, "ωB97M-V against r²SCAN+rVV10": {"on_each_member's_sign": {"agree": 2, "disagree": 0}, "on_each_pair's_order": {"agree": 1, "disagree": 0}, "mean_difference": -0.005, "mean_absolute_difference_as_percent_of_the_mean_size": 4.8, "mean_absolute_difference_in_changes_between_members_as_percent_of_their_mean_size": 9.8}, "RPBE against r²SCAN+rVV10": {"on_each_member's_sign": {"agree": 2, "disagree": 0}, "on_each_pair's_order": {"agree": 1, "disagree": 0}, "mean_difference": -0.23, "mean_absolute_difference_as_percent_of_the_mean_size": 37.6, "mean_absolute_difference_in_changes_between_members_as_percent_of_their_mean_size": 76.1}}}, {"quantity": "the largest rise on the whole way from the reactants to the products, any desorption included, in eV", "methods_and_checks": ["A model of a step in thermal atomic layer etching. Materials and reagents are varied systematically, so this pair needn't be a known or workable etch. A star marks what is bound to the surface. Each gas is the one written molecule, though some would condense or form dimers, as those of Al and Ga do strongly. Plane-wave PAW DFT on slabs in the DFT code, with no zero-point terms. A learned potential proposed the structures, r²SCAN+rVV10 converged them, and any other method is a single point on those. This sort missed our check against the temperatures at which chlorosilanes begin to exchange Cl for F on fluoride powders, which tests only an order. Over 14 cases, the path's highest point over the free reagent in r²SCAN+rVV10 put 16 of 22 like pairs (73%) in the measured order, where the mark was 75% and chance gives 50%. No other reagent or sort of surface was tested. Si(CH₃)₄, which doesn't react, lay above SiCl₄ on 5 of the 5 fluorides that have both values, where the mark was 5 of 6. No single step's measured barrier was found. RPBE has no dispersion term, so can put a state that dispersion binds, as it does a large adsorbed molecule, far too high. The methods' agreement is therefore also counted without it. A search with twice the effort and another seed led DFT to a highest saddle or a product over 0.1 eV lower in 8 of 28 repeated cases (by up to 1.19 eV), and to another sort of outcome in 3. On bare oxides alone, it found a lower one in 4 of 7. "], "members": [{"member": "α-AlF₃(01-12) at its fivefold site", "note": "F* + GeCl₄ → Cl* + GeFCl₃. Ge goes to a terminal F that isn't bonded to that Al atom. In r²SCAN+rVV10 this path's own products lie 0.7 eV above the saddle. In r²SCAN+rVV10 another proposed path, which wasn't followed, has a saddle 0.4 eV lower. Once the gas had left, the ligand moved to another atom. In r²SCAN+rVV10 it is the leaving molecule's desorption (with any later settling of the surface), after the exchange, from the most strongly bound state that a separate search found, into which no path was calculated. Along the path alone it's 1.16 eV. Its own record lists a doubt.", "r²SCAN+rVV10": 1.48, "HSE06-D3(BJ)": 1.38, "rev-vdW-DF2": 1.22, "RPBE": 0.93, "ωB97M-V": 1.46}, {"member": "α-AlF₃(01-12) at its sixfold site", "note": "F* + GeCl₄ → Cl* + GeFCl₃. Ge goes to a terminal F of the same Al atom. In r²SCAN+rVV10 this path's own products lie 0.2 eV above the saddle. In r²SCAN+rVV10 another proposed path, which wasn't followed, has a saddle 0.5 eV lower. Its own record lists a doubt.", "r²SCAN+rVV10": 1.38, "HSE06-D3(BJ)": 1.28, "rev-vdW-DF2": 1.12, "RPBE": 1.07, "ωB97M-V": 1.37}, {"member": "α-AlF₃(01-12) with one added AlF₃ unit", "note": "F* + GeCl₄ → Cl* + GeFCl₃. Ge goes to a bridging F of the same Al atom. In r²SCAN+rVV10 this path's own products lie 0.1 eV above the saddle. No path was converged up to one of its minima, so a higher saddle may lie there. Its path ends far above the lowest product."}], "agreement": {"margin": 0.03, "all methods but RPBE": {"on_each_member's_sign": {"agree": 2, "disagree": 0}, "on_each_pair's_order": {"agree": 1, "disagree": 0}}, "all methods": {"on_each_member's_sign": {"agree": 2, "disagree": 0}, "on_each_pair's_order": {"agree": 0, "disagree": 1}}, "HSE06-D3(BJ) against r²SCAN+rVV10": {"on_each_member's_sign": {"agree": 2, "disagree": 0}, "on_each_pair's_order": {"agree": 1, "disagree": 0}, "mean_difference": -0.1, "mean_absolute_difference_as_percent_of_the_mean_size": 7.0, "mean_absolute_difference_in_changes_between_members_as_percent_of_their_mean_size": 0.0}, "rev-vdW-DF2 against r²SCAN+rVV10": {"on_each_member's_sign": {"agree": 2, "disagree": 0}, "on_each_pair's_order": {"agree": 1, "disagree": 0}, "mean_difference": -0.26, "mean_absolute_difference_as_percent_of_the_mean_size": 18.2, "mean_absolute_difference_in_changes_between_members_as_percent_of_their_mean_size": 0.0}, "ωB97M-V against r²SCAN+rVV10": {"on_each_member's_sign": {"agree": 2, "disagree": 0}, "on_each_pair's_order": {"agree": 1, "disagree": 0}, "mean_difference": -0.015, "mean_absolute_difference_as_percent_of_the_mean_size": 1.0, "mean_absolute_difference_in_changes_between_members_as_percent_of_their_mean_size": 10.0}, "RPBE against r²SCAN+rVV10": {"on_each_member's_sign": {"agree": 2, "disagree": 0}, "on_each_pair's_order": {"agree": 0, "disagree": 1}, "mean_difference": -0.43, "mean_absolute_difference_as_percent_of_the_mean_size": 30.1, "mean_absolute_difference_in_changes_between_members_as_percent_of_their_mean_size": 240.0}}}, {"quantity": "the saddle's energy from the gas, in eV", "methods_and_checks": ["A model of a step in thermal atomic layer etching. Materials and reagents are varied systematically, so this pair needn't be a known or workable etch. A star marks what is bound to the surface. Each gas is the one written molecule, though some would condense or form dimers, as those of Al and Ga do strongly. Plane-wave PAW DFT on slabs in the DFT code, with no zero-point terms. A learned potential proposed the structures, r²SCAN+rVV10 converged them, and any other method is a single point on those. This sort missed our check against the temperatures at which chlorosilanes begin to exchange Cl for F on fluoride powders, which tests only an order. Over 14 cases, the path's highest point over the free reagent in r²SCAN+rVV10 put 16 of 22 like pairs (73%) in the measured order, where the mark was 75% and chance gives 50%. No other reagent or sort of surface was tested. Si(CH₃)₄, which doesn't react, lay above SiCl₄ on 5 of the 5 fluorides that have both values, where the mark was 5 of 6. No single step's measured barrier was found. RPBE has no dispersion term, so can put a state that dispersion binds, as it does a large adsorbed molecule, far too high. The methods' agreement is therefore also counted without it. A search with twice the effort and another seed led DFT to a highest saddle or a product over 0.1 eV lower in 8 of 28 repeated cases (by up to 1.19 eV), and to another sort of outcome in 3. On bare oxides alone, it found a lower one in 4 of 7. "], "members": [{"member": "α-AlF₃(01-12) at its fivefold site", "note": "F* + GeCl₄ → Cl* + GeFCl₃. Ge goes to a terminal F that isn't bonded to that Al atom. In r²SCAN+rVV10 this path's own products lie 0.7 eV above the saddle. In r²SCAN+rVV10 another proposed path, which wasn't followed, has a saddle 0.4 eV lower. Once the gas had left, the ligand moved to another atom. Its own record lists a doubt.", "r²SCAN+rVV10": -0.26, "HSE06-D3(BJ)": -0.16, "rev-vdW-DF2": -0.06, "RPBE": 0.93, "ωB97M-V": -0.2}, {"member": "α-AlF₃(01-12) at its sixfold site", "note": "F* + GeCl₄ → Cl* + GeFCl₃. Ge goes to a terminal F of the same Al atom. In r²SCAN+rVV10 this path's own products lie 0.2 eV above the saddle. In r²SCAN+rVV10 another proposed path, which wasn't followed, has a saddle 0.5 eV lower. Its path's highest saddle is another motion's."}, {"member": "α-AlF₃(01-12) with one added AlF₃ unit", "note": "F* + GeCl₄ → Cl* + GeFCl₃. Ge goes to a bridging F of the same Al atom. In r²SCAN+rVV10 this path's own products lie 0.1 eV above the saddle. No path was converged up to one of its minima, so a higher saddle may lie there. Its own record lists a doubt.", "r²SCAN+rVV10": 0.67, "HSE06-D3(BJ)": 0.67, "rev-vdW-DF2": 0.66, "RPBE": 1.16, "ωB97M-V": 0.64}], "agreement": {"margin": 0.03, "all methods but RPBE": {"on_each_member's_sign": {"agree": 2, "disagree": 0}, "on_each_pair's_order": {"agree": 1, "disagree": 0}}, "all methods": {"on_each_member's_sign": {"agree": 1, "disagree": 1}, "on_each_pair's_order": {"agree": 1, "disagree": 0}}, "HSE06-D3(BJ) against r²SCAN+rVV10": {"on_each_member's_sign": {"agree": 2, "disagree": 0}, "on_each_pair's_order": {"agree": 1, "disagree": 0}, "mean_difference": 0.05, "mean_absolute_difference_as_percent_of_the_mean_size": 10.8, "mean_absolute_difference_in_changes_between_members_as_percent_of_their_mean_size": 10.8}, "rev-vdW-DF2 against r²SCAN+rVV10": {"on_each_member's_sign": {"agree": 2, "disagree": 0}, "on_each_pair's_order": {"agree": 1, "disagree": 0}, "mean_difference": 0.095, "mean_absolute_difference_as_percent_of_the_mean_size": 22.6, "mean_absolute_difference_in_changes_between_members_as_percent_of_their_mean_size": 22.6}, "ωB97M-V against r²SCAN+rVV10": {"on_each_member's_sign": {"agree": 2, "disagree": 0}, "on_each_pair's_order": {"agree": 1, "disagree": 0}, "mean_difference": 0.015, "mean_absolute_difference_as_percent_of_the_mean_size": 9.7, "mean_absolute_difference_in_changes_between_members_as_percent_of_their_mean_size": 9.7}, "RPBE against r²SCAN+rVV10": {"on_each_member's_sign": {"agree": 1, "disagree": 1}, "on_each_pair's_order": {"agree": 1, "disagree": 0}, "mean_difference": 0.84, "mean_absolute_difference_as_percent_of_the_mean_size": 180.6, "mean_absolute_difference_in_changes_between_members_as_percent_of_their_mean_size": 75.3}}}, {"quantity": "the adsorption energy, in eV", "methods_and_checks": ["A model of a step in thermal atomic layer etching. Materials and reagents are varied systematically, so this pair needn't be a known or workable etch. A star marks what is bound to the surface. Each gas is the one written molecule, though some would condense or form dimers, as those of Al and Ga do strongly. Plane-wave PAW DFT on slabs in the DFT code, with no zero-point terms. A learned potential proposed the structures, r²SCAN+rVV10 converged them, and any other method is a single point on those. This sort missed our check against the temperatures at which chlorosilanes begin to exchange Cl for F on fluoride powders, which tests only an order. Over 14 cases, the path's highest point over the free reagent in r²SCAN+rVV10 put 16 of 22 like pairs (73%) in the measured order, where the mark was 75% and chance gives 50%. No other reagent or sort of surface was tested. Si(CH₃)₄, which doesn't react, lay above SiCl₄ on 5 of the 5 fluorides that have both values, where the mark was 5 of 6. No single step's measured barrier was found. RPBE has no dispersion term, so can put a state that dispersion binds, as it does a large adsorbed molecule, far too high. The methods' agreement is therefore also counted without it. A search with twice the effort and another seed led DFT to a highest saddle or a product over 0.1 eV lower in 8 of 28 repeated cases (by up to 1.19 eV), and to another sort of outcome in 3. On bare oxides alone, it found a lower one in 4 of 7. "], "members": [{"member": "α-AlF₃(01-12) at its fivefold site", "note": "F* + GeCl₄ → Cl* + GeFCl₃. Once the gas had left, the ligand moved to another atom. Its own record lists a doubt.", "r²SCAN+rVV10": -0.73, "HSE06-D3(BJ)": -0.66, "rev-vdW-DF2": -0.54, "RPBE": 0.33, "ωB97M-V": -0.71}, {"member": "α-AlF₃(01-12) at its sixfold site", "note": "F* + GeCl₄ → Cl* + GeFCl₃. Its own record lists a doubt.", "r²SCAN+rVV10": -0.73, "HSE06-D3(BJ)": -0.66, "rev-vdW-DF2": -0.54, "RPBE": 0.33, "ωB97M-V": -0.71}, {"member": "α-AlF₃(01-12) with one added AlF₃ unit", "note": "F* + GeCl₄ → Cl* + GeFCl₃. Its own record lists a doubt.", "r²SCAN+rVV10": -0.72, "HSE06-D3(BJ)": -0.66, "rev-vdW-DF2": -0.54, "RPBE": 0.36, "ωB97M-V": -0.71}], "agreement": {"margin": 0.03, "all methods but RPBE": {"on_each_member's_sign": {"agree": 3, "disagree": 0}, "on_each_pair's_order": {"agree": 0, "disagree": 0, "too_close_to_tell": 3}}, "all methods": {"on_each_member's_sign": {"agree": 0, "disagree": 3}, "on_each_pair's_order": {"agree": 0, "disagree": 0, "too_close_to_tell": 3}}, "HSE06-D3(BJ) against r²SCAN+rVV10": {"on_each_member's_sign": {"agree": 3, "disagree": 0}, "on_each_pair's_order": {"agree": 0, "disagree": 0, "too_close_to_tell": 3}, "mean_difference": 0.0667, "mean_absolute_difference_as_percent_of_the_mean_size": 9.2, "mean_absolute_difference_in_changes_between_members_as_percent_of_their_mean_size": null}, "rev-vdW-DF2 against r²SCAN+rVV10": {"on_each_member's_sign": {"agree": 3, "disagree": 0}, "on_each_pair's_order": {"agree": 0, "disagree": 0, "too_close_to_tell": 3}, "mean_difference": 0.187, "mean_absolute_difference_as_percent_of_the_mean_size": 25.7, "mean_absolute_difference_in_changes_between_members_as_percent_of_their_mean_size": null}, "ωB97M-V against r²SCAN+rVV10": {"on_each_member's_sign": {"agree": 3, "disagree": 0}, "on_each_pair's_order": {"agree": 0, "disagree": 0, "too_close_to_tell": 3}, "mean_difference": 0.0167, "mean_absolute_difference_as_percent_of_the_mean_size": 2.3, "mean_absolute_difference_in_changes_between_members_as_percent_of_their_mean_size": null}, "RPBE against r²SCAN+rVV10": {"on_each_member's_sign": {"agree": 0, "disagree": 3}, "on_each_pair's_order": {"agree": 0, "disagree": 0, "too_close_to_tell": 3}, "mean_difference": 1.07, "mean_absolute_difference_as_percent_of_the_mean_size": 146.8, "mean_absolute_difference_in_changes_between_members_as_percent_of_their_mean_size": null}}}, {"quantity": "the reaction energy, in eV", "methods_and_checks": ["A model of a step in thermal atomic layer etching. Materials and reagents are varied systematically, so this pair needn't be a known or workable etch. A star marks what is bound to the surface. Each gas is the one written molecule, though some would condense or form dimers, as those of Al and Ga do strongly. Plane-wave PAW DFT on slabs in the DFT code, with no zero-point terms. A learned potential proposed the structures, r²SCAN+rVV10 converged them, and any other method is a single point on those. This sort missed our check against the temperatures at which chlorosilanes begin to exchange Cl for F on fluoride powders, which tests only an order. Over 14 cases, the path's highest point over the free reagent in r²SCAN+rVV10 put 16 of 22 like pairs (73%) in the measured order, where the mark was 75% and chance gives 50%. No other reagent or sort of surface was tested. Si(CH₃)₄, which doesn't react, lay above SiCl₄ on 5 of the 5 fluorides that have both values, where the mark was 5 of 6. No single step's measured barrier was found. RPBE has no dispersion term, so can put a state that dispersion binds, as it does a large adsorbed molecule, far too high. The methods' agreement is therefore also counted without it. A search with twice the effort and another seed led DFT to a highest saddle or a product over 0.1 eV lower in 8 of 28 repeated cases (by up to 1.19 eV), and to another sort of outcome in 3. On bare oxides alone, it found a lower one in 4 of 7. "], "members": [{"member": "α-AlF₃(01-12) at its fivefold site", "note": "F* + GeCl₄ → Cl* + GeFCl₃. Once the gas had left, the ligand moved to another atom. A first search with the ligand held on the reacting atom put it 0.6 eV higher in r²SCAN+rVV10. Its own record lists a doubt.", "r²SCAN+rVV10": 0.43, "HSE06-D3(BJ)": 0.42, "rev-vdW-DF2": 0.46, "RPBE": 0.51, "ωB97M-V": 0.41}, {"member": "α-AlF₃(01-12) at its sixfold site", "note": "F* + GeCl₄ → Cl* + GeFCl₃. Its own record lists a doubt.", "r²SCAN+rVV10": 0.43, "HSE06-D3(BJ)": 0.42, "rev-vdW-DF2": 0.46, "RPBE": 0.51, "ωB97M-V": 0.41}, {"member": "α-AlF₃(01-12) with one added AlF₃ unit", "note": "F* + GeCl₄ → Cl* + GeFCl₃. The surface after is in the lowest form that was found with the ligand on that atom, and not the path's own. Its own record lists a doubt.", "r²SCAN+rVV10": 0.39, "rev-vdW-DF2": 0.43, "RPBE": 0.4, "HSE06-D3(BJ)": 0.4, "ωB97M-V": 0.38}], "agreement": {"margin": 0.03, "all methods but RPBE": {"on_each_member's_sign": {"agree": 3, "disagree": 0}, "on_each_pair's_order": {"agree": 0, "disagree": 0, "too_close_to_tell": 3}}, "all methods": {"on_each_member's_sign": {"agree": 3, "disagree": 0}, "on_each_pair's_order": {"agree": 0, "disagree": 0, "too_close_to_tell": 3}}, "HSE06-D3(BJ) against r²SCAN+rVV10": {"on_each_member's_sign": {"agree": 3, "disagree": 0}, "on_each_pair's_order": {"agree": 0, "disagree": 0, "too_close_to_tell": 3}, "mean_difference": -0.00333, "mean_absolute_difference_as_percent_of_the_mean_size": 2.4, "mean_absolute_difference_in_changes_between_members_as_percent_of_their_mean_size": null}, "rev-vdW-DF2 against r²SCAN+rVV10": {"on_each_member's_sign": {"agree": 3, "disagree": 0}, "on_each_pair's_order": {"agree": 0, "disagree": 0, "too_close_to_tell": 3}, "mean_difference": 0.0333, "mean_absolute_difference_as_percent_of_the_mean_size": 8.0, "mean_absolute_difference_in_changes_between_members_as_percent_of_their_mean_size": null}, "ωB97M-V against r²SCAN+rVV10": {"on_each_member's_sign": {"agree": 3, "disagree": 0}, "on_each_pair's_order": {"agree": 0, "disagree": 0, "too_close_to_tell": 3}, "mean_difference": -0.0167, "mean_absolute_difference_as_percent_of_the_mean_size": 4.0, "mean_absolute_difference_in_changes_between_members_as_percent_of_their_mean_size": null}, "RPBE against r²SCAN+rVV10": {"on_each_member's_sign": {"agree": 3, "disagree": 0}, "on_each_pair's_order": {"agree": 2, "disagree": 0, "too_close_to_tell": 1}, "mean_difference": 0.0567, "mean_absolute_difference_as_percent_of_the_mean_size": 13.6, "mean_absolute_difference_in_changes_between_members_as_percent_of_their_mean_size": null}}}]}